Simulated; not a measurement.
{"formula": "SnGe2Se3", "space_group": "P2_1/m", "property": "electric field gradients and quadrupole couplings", "method": {"name": "r²SCAN+rVV10", "program": "dft", "known_error": "In our tests on 74 crystals, 83 quadrupole couplings of various elements lay typically 10% from the measured ones, and within 25% four times in five, though small ones can be far off."}, "notes": ["The gradients are for atoms at rest. Vzz is the tensor's principal value of largest size. A coupling is the size of eQVzz/h, for the isotope's tabulated quadrupole moment Q (Stone, IAEA, INDC(NDS)-0833, 2021). A site's number counts its element's sites in the structure's order.", "Spin–orbit coupling is left out, which can move the gradients at and beside Sn. In our tests it moved some heavy elements' by next to nothing, and Bi's in Bi₂Se₃ by over half."], "caution": "Some of these results are doubtful; see the notes after them.", "structure": {"cell": {"a": 6, "b": 3.886, "c": 13.131, "beta": 96.93}, "sites": [["Sn", "2e", 0.015, 0.25, 0.2469], ["Ge", "2e", 0.5082, 0.25, 0.9146], ["Ge", "2e", 0.8414, 0.25, 0.5768], ["Se", "2e", 0.0838, 0.25, 0.8946], ["Se", "2e", 0.2548, 0.25, 0.5499], ["Se", "2e", 0.4578, 0.25, 0.2115]], "relaxed_in": "r²SCAN+rVV10", "starting_structure": "a calculated one from the Alexandria database"}, "values": {"sites": {"Sn": {"Vzz_1e21_V_per_m2": -13.1, "asymmetry": 0.71}, "Ge1": {"Vzz_1e21_V_per_m2": -6.78, "asymmetry": 0.31, "Vzz_axis": "at 64° to its shortest bond (to Se)", "isotope": "73Ge", "quadrupole_coupling_size_MHz": 32.1, "highest_NQR_line_MHz": 5.32}, "Ge2": {"Vzz_1e21_V_per_m2": -6.58, "asymmetry": 0.58, "Vzz_axis": "at 67° to its shortest bond (to Se)", "isotope": "73Ge", "quadrupole_coupling_size_MHz": 31.2, "highest_NQR_line_MHz": 5.05}, "Se1": {"Vzz_1e21_V_per_m2": 8.53, "asymmetry": 0.96}, "Se2": {"Vzz_1e21_V_per_m2": 6.64, "asymmetry": 0.97}, "Se3": {"Vzz_1e21_V_per_m2": -13.0, "asymmetry": 0.31}}}, "ground_state": {"method": "r²SCAN+rVV10", "program": "dft", "energy_above_hull_meV_per_atom": 43, "magnetic_order": "none"}, "notes_on_the_results": {"notes": ["By Löwdin's projections, Ge1's p orbital along the axis of Vzz holds 0.80 electrons, and the two across it 0.66 each on average; Ge2's p orbital along the axis of Vzz holds 0.80 electrons, and the two across it 0.67 each on average. These counts move charge from anions to cations, so they compare only between sites with like neighbours, and to about 0.03 electron. In our tests an imbalance of under 0.2 electron followed the gradient poorly.", "Where the asymmetry is near 1, Vzz's sign and axis say little.", "The remaining notes are on the crystal's structure and ground state.", "In r²SCAN+rVV10, a gap as narrow as this crystal's is often half the real one, or less."]}, "run_times": {"this_property": ["r²SCAN+rVV10 single point with electric field gradients (12 atoms, 140 k-points): 11 s on 16 vCPUs (AMD EPYC).", "r²SCAN+rVV10 single point (12 atoms, 140 k-points): 12 s on 16 vCPUs (AMD EPYC).", "Together these used 6.1 vCPU-minutes."]}}